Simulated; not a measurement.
{"formula": "Mg2CoIn", "space_group": "Cmcm", "property": "magnetic ground state among collinear orders", "method": {"name": "r²SCAN", "program": "dft", "known_error": "On metals of V to Ni other than oxides and halides in our tests, it told rightly whether a magnet has a net moment or is an antiferromagnet in 82 of 96, made strong magnets' net moments 14% too large on average, and gave moments to 13 of 22 that have no magnetic order. Its competing phases and elements may have used any of our builds. Put on one zero, their energies agreed within 0.13 meV per atom in nine of ten, but about one magnetic run in fifty ended in another state."}, "notes": ["The moments are spins alone, and a site's is that within a sphere whose radius is about 0.4 of its atom's shortest bond.", "Moments that are too large can reverse the polarisation's sign, as they do in iron.", "r²SCAN puts the magnetic metals Cr, Fe and Co too low in energy beside many of their compounds, so one that has been made can seem unstable, most of all where that element is among its competing phases.", "In our tests r²SCAN made most magnetic metals' net moments too large, a few by over half. A weak moment can be several times too large, and even a large one may not be real."], "caution": "Some of these results are doubtful; see the notes after them.", "structure": {"cell": {"a": 4.416, "b": 8.103, "c": 8.586}, "sites": [["Mg", "8f", 0, 0.1653, 0.077], ["Co", "4c", 0, 0.8178, 0.25], ["In", "4c", 0, 0.4934, 0.25]], "relaxed_in": "r²SCAN", "starting_structure": "a guess, made by putting other elements into a known structure and scaling its cell"}, "values": {"magnetic_order": "ferromagnetic", "kind_of_order_is_decided_in_this_method": false, "net_moment_μB_per_formula_unit": 1.41, "magnetisation_T": 0.21, "site_moments_μB": {"Mg": -0.03, "Co": 1.59}, "spin_polarisation_at_fermi_level_percent": -45, "list_of_orders_from_another_structure_or_filling": [{"order": "spins opposed in 2/3 of the Co–Co pairs at 4.55 Å, 2/3 at 5.00 Å and 1/3 at 6.76 Å", "energy_meV_per_magnetic_atom": -106}, {"order": "spins opposed in 2/3 of the Co–Co pairs at 4.55 Å, 2/3 at 5.00 Å and none at 6.76 Å", "energy_meV_per_magnetic_atom": -70}, {"order": "spins opposed in 2/3 of the Co–Co pairs at 4.55 Å, 1/3 at 5.00 Å and all at 6.76 Å", "energy_meV_per_magnetic_atom": -65}, {"order": "spins opposed in none of the Co–Co pairs at 4.55 Å, half at 5.00 Å and half at 6.76 Å", "energy_meV_per_magnetic_atom": -62}, {"order": "parallel spins (1.1 μB on Co)", "energy_meV_per_magnetic_atom": 0}]}, "ground_state": {"method": "r²SCAN", "program": "dft", "energy_above_hull_meV_per_atom": 153}, "notes_on_the_results": {"notes": ["By their coarse meshes of k-points, the list's energies can be several meV off.", "The runs in the list of orders had another structure, spin state or filling of the orbitals than the ground state, so their energies don't measure the coupling of its spins.", "The polarisation is averaged over about 0.1 eV, and is negative since it favours the minority spin.", "The crystal's relaxation began in space group P6_3/mmc with 8 atoms in the primitive cell, and didn't keep that symmetry.", "The magnetic order is undecided, since an order that lay near or below parallel spins in rougher runs has no final run on this structure. The values are for the lowest that has one.", "This is the lowest state found from 15 collinear starts. The list's distances and energies, per Co, are from rougher runs with fewer k-points, on one structure from earlier in the search, far from the final one. With the two compared states relaxed and with the full k-points, the best other state lies 8.1 meV per Co higher. The list leaves out further states, from −0.1 up.", "Parallel spins gain 116 meV per Co by a distortion that changes the crystal's symmetry, to which an opposed order led.", "Another order, which lay 0.1 meV per Co below parallel spins in the rougher runs, has no final run on this state's structure. So their lead may be smaller."]}}